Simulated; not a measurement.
{"formula": "In2TeSe4", "space_group": "I4/m", "property": "point defect", "of": {"defect": "Sn on In's site"}, "method": {"name": "HSE06 supercell at one k-point, with the atoms held where r²SCAN+rVV10 left them after a search in PBEsol, and corrected for its size", "program": "VASP 6.6.1, with our DFT code for the band gap and the permittivities, and pydefect 0.10.1 for the correction", "known_error": "Twenty donors' levels were 0.13 eV from measured ones on average, but the eight deeper than 0.1 eV were 0.3 off and the worst 1.2."}, "notes": ["Charges from +1 to −1 were calculated, in a supercell of 56 atoms whose images lie 12.8 Å apart. There, at one mean-value k-point, away from Γ, VASP relaxed nine defect structures with PBEsol, and then, with r²SCAN+rVV10, the best at each charge that the defect held. A relaxation stops, often at its first step in the second functional, once it is predicted to gain under 4 meV more in the first or 8 meV in the second, and that gain is counted. One that runs out of steps may have up to 50 meV left. The size correction (after Kumagai and Oba) uses a static permittivity of 10 to 23 by axis.", "Only the nearest neighbours are listed, so longer bonds may be left out.", "The remaining notes are on the crystal's structure and ground state.", "The gap in r²SCAN+rVV10 is typically 20 to 30% too narrow, by our tests."], "caution": "Some of these results are doubtful; see the notes after them.", "values": {"host_band_gap_eV": 2.05, "stable_charges": null, "transition_levels": [{"charges": "+1/-1", "above_valence_band_eV": null, "below_conduction_band_eV": null}]}, "structure": {"cell": {"a": 7.566, "c": 6.965}, "sites": [["In", "4d", 0, 0.5, 0.25], ["Te", "2a", 0, 0, 0], ["Se", "8h", 0.1891, 0.3236, 0]], "relaxed_in": "r²SCAN+rVV10", "starting_structure": "a calculated one from the Alexandria database"}, "ground_state": {"method": "r²SCAN+rVV10", "program": "our DFT code", "energy_above_hull_meV_per_atom": 0, "magnetic_order": "none"}, "notes_on_the_results": {"notes": ["VASP then ran HSE06 on two of the defect's structures and on the perfect cell, with the atoms held. Those are the states that were stable in r²SCAN or might become so, and the hybrid hasn't tested any other charge. The valence-band top is the perfect cell's highest level, moved by r²SCAN's step from its k-point to the true top, and the gap of 2.1 eV is HSE06's by our DFT code. These values leave out spin–orbit coupling, which hardly changes the ground state's gap.", "As the Fermi level rises through the gap, the defect's charge seems to go from +1 to −1. (+1/−1) isn't settled: at a charge of 0, the search for a trapped electron found only one that has at most a quarter of its orbital on any one atom, and whose depth this method can't give. Such a carrier can still be a small polaron that one atom shares with its neighbours. By r²SCAN or r²SCAN+rVV10, with the self-interaction taken out, most that we examined had over two thirds of their orbital on seven atoms. Whatever that state's energy, the charges +1 and −1 cross 1.52 eV above the valence-band top and 0.53 eV below the conduction-band bottom, so the donor level is at least that deep. The charge of −1 may not be stable at all, since the state at a charge of 0 may lie lower.", "Counting from the valence-band top, the study from r²SCAN+rVV10's energies, in the same gap, has (+1/−1) unsettled at 1.44 eV.", "At a charge of +1, it has 4 Se at 2.57 Å, where In had 4 Se at 2.62 Å. At a charge of −1, it has 5 Se at 2.85 to 3.36 Å, where In had 4 Se at 2.62 Å, and lies 0.5 Å off the site."]}, "run_times": {"this_property": ["Our DFT code, r²SCAN single point, 2 runs (7 atoms): 5 s (45 k-points) and 33 s (192 k-points) on 4 vCPUs (Intel Xeon Platinum 8488C).", "Our DFT code, r²SCAN single point with band energies, 5 runs (7 atoms): from 5 s (45 k-points, bands at 43 k-points) to 15 s (45 k-points, bands at 57 k-points) on 4 vCPUs, summing to 53 s.", "Our DFT code, HSE06 single point with band energies (7 atoms, 45 k-points, bands at 7 k-points): 72 s on 16 vCPUs (Intel Xeon).", "Our DFT code, r²SCAN DFPT Γ-point phonons, permittivity and Born charges with their ground state (7 atoms, 72 k-points, 6×6×6 k-mesh for the density and further k-points of its own for the field's response): 3.3 min on 4 vCPUs (Intel Xeon Platinum 8375C).", "pydefect, finite-size charge corrections, 15 runs: 2 to 3 s each on 4 vCPUs (AMD EPYC), summing to 36 s.", "Its runs, timed or not, include those on the perfect crystal, and the semilocal search for the defect's structures."]}}